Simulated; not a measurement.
{"formula": "SrScNpO6", "space_group": "P-31c", "property": "Mössbauer parameters", "of": {"nucleus": "237Np"}, "method": {"name": "r²SCAN", "program": "dft", "known_error": "In our tests its isomer shifts missed 6 measured ones by 6 mm/s on average, of a range of 92."}, "notes": ["The parameters are for atoms at rest. They are calculated with harder PAW data than usual. Velocities are for the γ ray of 59.54 keV. The coupling is eQVzz, for the ground level's tabulated quadrupole moment Q of +3886 mb (Stone, IAEA, INDC(NDS)-0833, 2021).", "The isomer shift is against NpAl₂, from the density at the nucleus by a straight line that is fitted to the measured shifts of 6 sites. So few sites, of which only one is in a metal, make the known error itself unsure. The one of Np(VI) was missed by 16 mm/s when it was left out of the fit. We haven't compared this nucleus's calculated couplings with measured ones.", "Spin–orbit coupling is left out, which can move the gradients at and beside Np. In our tests it moved some heavy elements' by next to nothing, and Bi's in Bi₂Se₃ by over half.", "The remaining notes are on the crystal's structure and ground state.", "Where empty 5f levels set the gap, that in r²SCAN can be far narrower than a hybrid functional's, and we haven't tested it against measurement.", "With spin–orbit coupling a gap in r²SCAN is usually too narrow, so it needn't be nearer the real one than the gap without."], "structure": {"cell": {"a": 5.551, "c": 10.326}, "sites": [["Sr", "2b", 0, 0, 0], ["Sc", "2c", "1/3", "2/3", 0.25], ["Np", "2d", "2/3", "1/3", 0.25], ["O", "12i", 0.0127, 0.3777, 0.6458]], "relaxed_in": "r²SCAN", "starting_structure": "a calculated one from the Alexandria database"}, "values": {"sites": {"Np": {"isomer_shift_mm_per_s": -82, "quadrupole_coupling_mm_per_s": 54.76, "Vzz_1e21_V_per_m2": 28.0, "asymmetry": 0, "Vzz_axis": "along c"}}}, "ground_state": {"method": "r²SCAN", "program": "dft", "energy_above_hull_meV_per_atom": 73, "magnetic_order": "none"}, "run_times": {"this_property": ["r²SCAN single point with electric field gradients (18 atoms, 196 k-points, 800 eV cutoff): 57 s on 4 vCPUs (Intel Xeon)."]}}